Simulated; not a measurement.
{"formula": "CrFe2Rh9", "space_group": "P4/mmm", "property": "electric field gradients and quadrupole couplings", "method": {"name": "r²SCAN", "program": "dft", "known_error": "In our tests on 74 crystals, none a known magnet or with a U, 83 quadrupole couplings lay typically 10% from the measured ones, but small ones can be far off, and in four salts with nearly degenerate d orbitals Fe's Mössbauer splittings were mostly 1.6 to 3 times too large."}, "notes": ["The gradients are for atoms at rest. Vzz is the tensor's principal value of largest size. A coupling is the size of eQVzz/h, for the isotope's tabulated quadrupole moment Q (Stone, IAEA, INDC(NDS)-0833, 2021). A site's number counts its element's sites in the structure's order.", "The gradients are those of the magnetic state, whose order, uneven filling of the orbitals or slight distortion can give a site a gradient or an asymmetry that the structure's symmetry forbids. Where it makes a site's atoms differ, the largest is given. An NQR line leaves out the hyperfine field of that order, which would split it.", "The remaining notes are on the crystal's structure and ground state.", "r²SCAN puts the magnetic metals Cr, Fe and Co too low in energy beside many of their compounds, so one that has been made can seem unstable, most of all where that element is among its competing phases.", "r²SCAN can give a metal moments that are too large, or that the real one lacks, and can choose the wrong order."], "caution": "Some of these results are doubtful; see the notes after them.", "values": {"sites": {"Cr": {"Vzz_1e21_V_per_m2": -0.32, "asymmetry": 0.0, "Vzz_axis": "along c", "isotope": "53Cr", "quadrupole_coupling_size_MHz": 1.15, "highest_NQR_line_MHz": 0.575}, "Fe": {"Vzz_1e21_V_per_m2": -0.48, "asymmetry": 0.0}, "Rh1": {"Vzz_1e21_V_per_m2": -2.8, "asymmetry": 0.0}, "Rh2": {"Vzz_1e21_V_per_m2": -0.44, "asymmetry": 0.26}, "Rh3": {"Vzz_1e21_V_per_m2": null}, "Rh4": {"Vzz_1e21_V_per_m2": -1.31, "asymmetry": 0.14}}}, "structure": {"cell": {"a": 3.775, "c": 11.367}, "sites": [["Cr", "1a", 0, 0, 0], ["Fe", "2g", 0, 0, 0.3355], ["Rh", "1c", 0.5, 0.5, 0], ["Rh", "2e", 0, 0.5, 0.5], ["Rh", "2h", 0.5, 0.5, 0.3325], ["Rh", "4i", 0, 0.5, 0.1657]], "relaxed_in": "r²SCAN", "starting_structure": "a calculated one from the Alexandria database"}, "ground_state": {"method": "r²SCAN", "program": "dft", "energy_above_hull_meV_per_atom": 9, "magnetic_order": "ferrimagnetic"}, "notes_on_the_results": {"notes": ["In 10²¹ V/m², Vzz comes out as −0.2 (asymmetry 0.00) at Rh3. That isn't given as a value, since it changes much with the k-points.", "At Cr, a coarser mesh of k-points changes the gradient by 6%.", "By Löwdin's projections, Cr's d orbitals hold 4.92 electrons, and dxy + dx²−y² − (dxz + dyz)/2 − dz² is −0.02, with z along the axis of Vzz. These counts move charge from anions to cations, so they compare only between sites with like neighbours, and to about 0.03 electron. A positive imbalance makes Vzz more positive, but uneven p orbitals, which aren't counted, often outweigh it.", "At Fe, Rh1, Rh2 and Rh4, a coarser mesh of k-points may change the gradient by up to a quarter, or by 0.04 × 10²¹ V/m² where it is small."]}, "run_times": {"this_property": ["r²SCAN single point with electric field gradients, 2 runs (12 atoms, spin-polarised): 34 s (486 k-points) and 47 s (1,152 k-points) on 16 vCPUs (AMD EPYC).", "r²SCAN single point (12 atoms, 486 k-points, spin-polarised): 36 s on 16 vCPUs (AMD EPYC).", "Together these used 31 vCPU-minutes."]}}